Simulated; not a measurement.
{"formula": "ThRuAl", "space_group": "Pnma", "property": "orbital make-up of the electronic states", "method": {"name": "r²SCAN, with Löwdin's projections of the states", "program": "our DFT code", "known_error": "In our tests on 61 crystals, our DFT code and VASP agreed within 0.05 eV on a centre and 1 point on a share nine times in ten, but another choice of orbitals often changes a share by 10 to 60% of itself, and typically moves a centre by 0.1 eV, or by 0.3 for an early metal's d and 0.7 for a metal's p."}, "notes": ["Our DFT code projects the states on free atoms' orbitals, made orthogonal by Löwdin's method, and our own script averages over energy, so counts and shares are approximate.", "A shell's centre is the mean energy of the middle 80% of its filled states, over all its element's atoms, and its marks are the means around their 10% and 90% points. Its count includes its share of the bonds, so a formally empty shell has one too.", "Energies are from the Fermi level, and states are counted down to −12 eV, or −17 for Th 6d and Al 3p. A shell may have gaps between its marks, so its centre is a mean and needn't be a level. Weight in a distant band can pull a mark far out, and the centre too.", "Densities of states are of both spins, and are converged to about 5%, except beside narrow peaks and in dips. Those at the Fermi level are averaged over about 0.1 eV, so beside a steep edge they take in its tail.", "The rest of the states lies in shells that aren't named, such as most elements' outer s, or in no orbital, as between the atoms. Most metals' empty p shells aren't projected on, so their neighbours' counts and shares take in part of that weight.", "The d shell of Th is wide enough to take in part of the neighbours' states, so its weight in the filled states and at the Fermi level can be too high.", "The f shell of Th is empty in the free atom, so its count is mixed in from other states, and its weight in the filled states and at the Fermi level depends much on the projection.", "These states are calculated without spin–orbit coupling, which would split Th 5f and Th 6d."], "values": {"filled_shells": {"Th 6d": {"electrons_per_atom": 2.8, "centre_eV": -2.52, "lower_mark_eV": -5.2, "upper_mark_eV": -0.5}, "Th 5f": {"electrons_per_atom": 0.6, "centre_eV": -1.69, "lower_mark_eV": -3.4, "upper_mark_eV": -0.3}, "Ru 4d": {"electrons_per_atom": 7.4, "centre_eV": -2.2, "lower_mark_eV": -3.7, "upper_mark_eV": -1.0}, "Al 3p": {"electrons_per_atom": 1.9, "centre_eV": -2.81, "lower_mark_eV": -5.3, "upper_mark_eV": -0.5}}, "states_at_the_fermi_level_per_eV_per_atom": 0.49, "mean_states_per_eV_per_atom_in_ranges_from_the_fermi_level": {"−1.5 to 0 eV": 0.71, "−0.3 to 0 eV": 0.62, "0 to 0.3 eV": 0.49, "0 to 1.5 eV": 0.64}, "shares_at_the_fermi_level_percent": {"Th 6d": 32, "Ru 4d": 25, "Al 3p": 19, "Th 5f": 11, "the rest": 13}, "states_at_the_fermi_level_per_eV_per_atom_of_its_element": {"Th 6d": 0.47, "Th 5f": 0.15, "Ru 4d": 0.37, "Al 3p": 0.27}}, "structure": {"cell": {"a": 6.934, "b": 4.196, "c": 8.305}, "sites": [["Th", "4c", 0.0393, 0.25, 0.1819], ["Ru", "4c", 0.2538, 0.25, 0.8746], ["Al", "4c", 0.1258, 0.25, 0.5553]], "relaxed_in": "r²SCAN", "starting_structure": "a calculated one from the Alexandria database"}, "ground_state": {"method": "r²SCAN", "program": "our DFT code", "energy_above_hull_meV_per_atom": 0, "magnetic_order": "none"}, "notes_on_the_results": {"notes": ["Within 1.5 eV of the Fermi level the density of states, per eV and atom and averaged over about 0.1 eV, is highest (1.33) at the lower end of that range. Within 1.5 eV of the Fermi level it is lowest (0.38) at +0.50 eV."]}, "run_times": {"this_property": ["Our DFT code, r²SCAN single point with density of states (12 atoms, 225 k-points, 1,280-point k-mesh for the density of states): 50 s on 16 vCPUs (Intel Xeon)."]}}